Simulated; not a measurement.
{"formula": "Ti3AuC", "space_group": "Cmcm", "property": "Mössbauer parameters", "of": {"nucleus": "197Au"}, "method": {"name": "r²SCAN", "program": "dft", "known_error": "Those of linear gold(I) were 11 to 38% too small, and those of square-planar gold(III) up to 1.9 mm/s off, most of all where the measured one is near zero."}, "notes": ["Spin–orbit coupling is left out, which can move the gradients at and beside Au. In our tests it moved some heavy elements' by next to nothing, and Bi's in Bi₂Se₃ by over half.", "The line was fitted to shifts from −1.47 to +2.45 mm/s, so one outside that range may be further off."], "structure": {"cell": {"a": 3.114, "b": 11.107, "c": 8.423}, "sites": [["Ti", "4c", 0, 0.0415, 0.25], ["Ti", "8f", 0, 0.3773, 0.0482], ["Au", "4c", 0, 0.7467, 0.25], ["C", "4a", 0, 0, 0]], "relaxed_in": "r²SCAN", "starting_structure": "a guess, made by putting other elements into another crystal's structure, and relaxing or resizing it with learned potentials"}, "values": {"sites": {"Au": {"isomer_shift_mm_per_s": null, "quadrupole_splitting_mm_per_s": 2.86, "Vzz_1e21_V_per_m2": 26.0, "asymmetry": 0.46, "Vzz_axis": "along a"}}}, "ground_state": {"method": "r²SCAN", "program": "dft", "energy_above_hull_meV_per_atom": 29, "magnetic_order": "none"}, "notes_on_the_results": {"notes": ["The parameters are for atoms at rest. Velocities are for the γ ray of 77.3 keV. The splitting has the sign of eQVzz, for the ground level's tabulated quadrupole moment Q of +547 mb (Stone, IAEA, INDC(NDS)-0833, 2021).", "At Au the isomer shift comes out as +6.55 mm/s.", "By Löwdin's projections in the DFT code, Au's d orbitals hold 9.50 electrons, and dxy + dx²−y² − (dxz + dyz)/2 − dz² is −0.06, with z along the axis of Vzz. These counts move charge from anions to cations, so they compare only between sites with like neighbours, and to about 0.03 electron. A positive imbalance makes Vzz more positive, but uneven p orbitals, which aren't counted, often outweigh it.", "The isomer shift is against a source in Pt, from the density at the nucleus by a straight line that is fitted to the measured shifts of 12 sites. It misses those by nearly a fifth of their range, so the shift isn't given as a value.", "The remaining notes are on the crystal's structure and ground state.", "The crystal lies 29 meV per atom above another structure of this formula, one from Alexandria in space group Pm-3m."]}, "run_times": {"this_property": ["r²SCAN single point with electric field gradients (10 atoms, 2,880 k-points): 2.6 min on 4 vCPUs (Intel Xeon).", "r²SCAN single point with electric field gradients on a coarser k-mesh as a check (10 atoms, 1,280 k-points): 1.8 min on 4 vCPUs (Intel Xeon).", "r²SCAN single point (10 atoms, 648 k-points): 35 s on 4 vCPUs (AMD EPYC).", "Together these used 20 vCPU-minutes."]}}